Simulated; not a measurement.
{"step": "BHCl2* → BCl2* + H*", "face": "Mo(110)", "about": "Part of a network of reactions for the thermal atomic layer deposition of Mo on itself. The slab was cut from the crystal at rev-vdW-DF2's lattice (a = 3.149 Å), and is 6.7 Å thick, with its lowest 50% of atoms held. In rev-vdW-DF2's tests of this slab with Cl, CO and an adatom, a finer k-mesh than the energies' moved an energy of adsorption by up to 0.03 eV (1.5%), a wider cell (where the site was the same) by 0.02 eV (0.8%), and more held layers by 0.02 eV (0.9%), where the percentages are of those energies' mean size. ", "method": "Plane-wave PAW DFT in our DFT code. rev-vdW-DF2 made the structures and vibrations, from starts that learned potentials proposed, and r²SCAN+rVV10, optB88-vdW and RPBE are single points on those structures. optB88-vdW is close kin to rev-vdW-DF2, so their agreement shows little, and RPBE has no dispersion, so it binds large fragments too weakly. A star marks what is adsorbed. Each fragment is alone in its cell on a clean face, where a film that grows is crowded and rough. Energies are electronic, with no zero-point energy unless they say so. The slab is Mo64, with its lowest 32 atoms held, in a cell of 1.12 nm² by 22.5 Å, with a dipole correction. Its k-mesh is 2×2 shifted for structures and 3×3 for energies, which are extrapolated from a Gaussian smearing of 0.2 eV. Each energy had a search for lower electronic states. rev-vdW-DF2's also tested for a magnet, and the other methods have spin only where it found one. Wavenumbers are with the slab held still, so by the reduced mass the stretch of a bond to one of its atoms is too low, by up to about half where that atom is much the lighter. Reactants and products are each at their lowest found, and apart, from runs that aren't among those timed here. Free molecules and solids were relaxed in rev-vdW-DF2 too, in cells and meshes of their own, and each method has one cutoff for them and the slab. Atoms count as bonded within 1.22 times the sum of their covalent radii plus 0.1 Å, and hollows of different stacking aren't told apart.", "search": "The learned potential PET-MAD began 18 scans and 40 guesses with the bonds half made, and refined the lowest, which it also tried at 24 other places. Another learned potential climbed from 32 copies of the lowest tops. DFT tried 2 of the lowest paths, and a lower one may exist. Moves between sites and conformers are taken to be faster than the step. One calculator jumped between all these structures, which is the likely cause of any warning on its trajectory's energy.", "known_errors": ["Against 15 barriers of small molecules on Ru, Rh, Ir and NiAl, derived from measurements (three are those of functionals that match molecular beams, one of them RPBE), the mean absolute error was 0.41 eV (46% of the mean size) in rev-vdW-DF2, 0.50 (55%) in r²SCAN+rVV10, 0.35 (39%) in optB88-vdW and 0.16 (18%) in RPBE. On average rev-vdW-DF2 put the 7 from the gas 0.56 eV (77%) too low, the 5 splittings on the surface 0.29 eV (31%) too low and the 3 recombinations 0.28 eV (22%) too high. In rev-vdW-DF2, 29 differences between them of over 0.2 eV (0.87 on average) were 58% off, and 86% had the right sign. So rev-vdW-DF2 missed our pass mark (0.2 eV and 25%, with differences under 50% off and 85% right in sign). RPBE met it. Trends between faces are barely tested. No measured case had a halogen, a precursor or a large ligand, or was on Mo or a silicide.", "A random 162 steps were searched again on PET-MAD alone, about three times as hard and from another seed. In rev-vdW-DF2 its top was over 0.1 eV lower (about 14% of a typical barrier) in 24, and that much higher in 11. Only 10 of the lower ones were converged saddles that lead to the products, and those were at most 0.5 eV lower.", "As a test of the program alone, VASP made r²SCAN+rVV10 single points on the same structures for 1099 steps of smaller fragments without spin. Its barriers differed from our DFT code's by a mean 0.004 eV (0.6% of their mean size), and by at most 0.03."], "outcome": "The top is a saddle that was converged on DFT's forces, with a negative curvature along its mode. DFT relaxations from its two sides gave the structures before and after it. Those could stop at 0.05 eV/Å, so either may be a shelf and no true minimum.", "top_above_the_reactants_eV": {"rev-vdW-DF2": 0.47, "r²SCAN+rVV10": 0.46, "optB88-vdW": 0.51, "RPBE": 0.51, "range": "0.05 eV, 10% of their mean size (0.05 eV without RPBE)"}, "top_above_the_free_molecule_eV": {"rev-vdW-DF2": -1.93, "r²SCAN+rVV10": -2.18, "optB88-vdW": -1.8, "RPBE": -0.92, "range": "1.26 eV, 74% of their mean size (0.38 eV without RPBE)", "signs": "agree"}, "reaction_energy_eV": {"rev-vdW-DF2": 0.08, "r²SCAN+rVV10": 0.04, "optB88-vdW": 0.11, "RPBE": 0.14, "range": "0.10 eV, of values near zero (0.07 eV without RPBE)", "signs": "agree"}, "rates": {"about": "By transition-state theory, at kT/h over the highest in free energy of the top and the two sides, with no tunnelling, diffusion or count of equivalent paths. Where two fragments meet, a constant is per site, and is to be multiplied by both coverages. The adsorbate's atoms vibrate harmonically on a rigid slab, with imaginary modes and those under 50 cm⁻¹ raised to that, which understates the entropy of what is loosely bound.", "°C": [200, 300, 400], "forward": {"rev-vdW-DF2_zero_point_change_to_the_top_eV": -0.12, "rev-vdW-DF2_prefactor_over_the_top_at_300_°C_per_s": "2.0e+13", "log10_rate_constant_per_s": {"rev-vdW-DF2": [9.4, 10.2, 10.7], "r²SCAN+rVV10": [9.6, 10.3, 10.8], "optB88-vdW": [9.0, 9.8, 10.4], "RPBE": [9.1, 9.9, 10.5], "range": [0.6, 0.5, 0.4], "range_without_RPBE": [0.6, 0.5, 0.4]}}, "backward": {"rev-vdW-DF2_zero_point_change_to_the_top_eV": -0.04, "rev-vdW-DF2_prefactor_over_the_top_at_300_°C_per_s": "1.3e+13", "log10_rate_constant_per_s": {"rev-vdW-DF2": [9.2, 10.0, 10.5], "r²SCAN+rVV10": [8.9, 9.7, 10.3], "optB88-vdW": [9.2, 9.9, 10.4], "RPBE": [9.5, 10.2, 10.7], "range": [0.6, 0.5, 0.4], "range_without_RPBE": [0.3, 0.3, 0.2]}}, "from_the_gas": {"about": "Of an ideal gas that is trapped at every collision, and then either leaves or takes this step, on 15 sites a nm².", "collisions_per_site_and_s_at_10_Pa": [8900.0, 8100.0, 7400.0], "log10_chance_per_collision": {"rev-vdW-DF2": [0.0, 0.0, 0.0], "r²SCAN+rVV10": [0.0, 0.0, 0.0], "optB88-vdW": [0.0, 0.0, 0.0], "RPBE": [0.0, 0.0, 0.0], "range": [0.0, 0.0, 0.0], "range_without_RPBE": [0.0, 0.0, 0.0]}}}, "in_rev-vdW-DF2": {"apart": {"BHCl2*": "Cl to 1 Mo (×2); B to 3 Mo; H to 1 Mo", "BCl2*": "Cl to 2 Mo; B to 3 Mo; Cl to 1 Mo", "H*": "H to 3 Mo"}, "along_the_path": {"before": {"eV_against_the_top_on_the_structures_mesh": -0.45, "parting_B2–H3_Å": 1.28, "bonded": "Cl to 1 Mo; B to 3 Mo; H to 1 Mo; Cl to 2 Mo"}, "top": {"eV_against_the_top_on_the_structures_mesh": 0.0, "parting_B2–H3_Å": 1.87, "bonded": "Cl to 1 Mo; B to 3 Mo; H to 1 Mo; Cl to 2 Mo"}, "after": {"eV_against_the_top_on_the_structures_mesh": -0.42, "parting_B2–H3_Å": 3.23, "bonded": "Cl to 1 Mo; B to 3 Mo; H to 3 Mo; Cl to 2 Mo"}}, "at_the_top": {"bonds_to_the_slab_Å": {"Cl1–Mo(s)": [2.77], "B2–Mo(s)": [2.19, 2.41, 2.49], "H3–Mo(s)": [1.79], "Cl4–Mo(s)": [2.58, 2.7]}, "own_bonds_Å": {"Cl1–B2": 1.84, "B2–Cl4": 1.95}, "bader_charge_e": -1.01, "bader_charges_e": {"Cl1": -0.66, "B2": 0.56, "H3": -0.29, "Cl4": -0.62}, "work_function_eV": {"clean": 4.84, "with_it": 4.71}, "d_band_centre_of_the_bonded_atoms_when_clean_eV": -0.21, "largest_move_of_a_slab_atom_Å": 0.12, "wavenumbers_cm-1": "818i 70 84 113 141 184 249 329 458 488 665 1648", "structure_Å": "Cl1 0.00 0.00 2.83; B2 -1.14 0.82 1.65; H3 -1.29 2.69 1.60; Cl4 -2.99 0.73 2.28; Mo(s) 0.19 -0.46 0.10; Mo(s) -2.53 -0.47 0.04; Mo(s) -0.70 2.18 -0.01; Mo(s) -3.57 2.14 0.06"}}, "notes": ["No barrier was sought between the gas and its adsorbed state."], "run_times": ["a search for a fragment's poses with the learned potential PET-MAD (68 atoms): 369 s on 16 vCPUs (AMD EPYC).", "a search for a step's saddles with the learned potential PET-MAD (68 atoms): 238 s on 16 vCPUs (AMD EPYC).", "rev-vdW-DF2 search for a saddle and its ends in our DFT code, with the learned potential PET-MAD choosing the steps (68 atoms): 658 s on 16 vCPUs (AMD EPYC).", "rev-vdW-DF2 relaxation of a slab in our DFT code (64 atoms): 29 s on 16 vCPUs (AMD EPYC).", "rev-vdW-DF2 single point on a slab in our DFT code, with a search for lower electronic states, 3 runs (64 to 68 atoms): 19 to 418 s each on 16 vCPUs (AMD EPYC).", "r²SCAN+rVV10 single point on a slab in our DFT code, with a search for lower electronic states, 2 runs (64 to 68 atoms): 123 to 218 s each on 16 vCPUs (AMD EPYC).", "optB88-vdW single point on a slab in our DFT code, with a search for lower electronic states, 2 runs (64 to 68 atoms): 37 to 73 s each on 16 vCPUs (AMD EPYC).", "RPBE single point on a slab in our DFT code, with a search for lower electronic states, 2 runs (64 to 68 atoms): 32 to 74 s each on 16 vCPUs (AMD EPYC).", "searches for saddles and their ends with a learned potential, and not DFT (68 atoms): 16 s on one shared H100.", "rev-vdW-DF2 force constants of an adsorbate by finite differences in our DFT code (68 atoms): 400 s on 16 vCPUs (AMD EPYC)."]}